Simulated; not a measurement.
{"formula": "MgInPuCl6", "space_group": "P-31c", "property": "relaxed structure and formation energy", "method": {"name": "r²SCAN+rVV10", "program": "dft", "known_error": "On compounds of Pa to Cm in our tests, with or without rVV10, it missed over 50 measured formation enthalpies by 0.07 to 0.08 eV per atom and 147 volumes by 2.2% on average."}, "notes": ["A learned potential took the relaxation's first steps, and DFT finished it. No distortion of lower symmetry was looked for, except any that an order of spins or orbitals brings, so the crystal may be unstable against one.", "The values with spin–orbit coupling rest on a further run, with no atom moved and the spins started along c. All the others leave it out. With Pa to Cm we haven't tested the coupling's effect on the formation energy against measurement, and it can differ much between functionals and between programs.", "The hull is built from a list of measured and predicted phases of these elements, in the same method. Most of those were relaxed by a learned potential and then loosely by DFT, which in a few left the potential's cell as it was.", "In our tests the cohesive energies of Th to Cm missed by up to 1 eV per atom.", "The density takes Pu's mass number as 244.", "Our list of phases has no other structure of this formula, so none was compared.", "A partly filled 5f shell has several states in r²SCAN, and a calculation can end in one that is up to 0.1 eV per atom above the lowest, with another gap and another ranking of the magnetic orders.", "The moments on plutonium are the spins alone, without the orbital moment, which opposes the spin and is usually as large or larger. The real moments on plutonium, and their order, may be quite different, or they may vanish. With five 5f electrons plutonium's real moment is about 1 μB at most, and with six it is zero, so a larger spin here doesn't mean a larger real moment.", "Plutonium has no stable isotope, so this crystal is radioactive.", "With spin–orbit coupling a gap in r²SCAN+rVV10 is usually too narrow, so it needn't be nearer the real one than the gap without.", "r²SCAN+rVV10 can choose the wrong magnetic order, or give one to a crystal that really has none."], "caution": "Some of these results are doubtful; see the notes after them.", "structure": {"cell": {"a": 6.87, "c": 13.063}, "sites": [["Mg", "2c", "1/3", "2/3", 0.25], ["In", "2b", 0, 0, 0], ["Pu", "2d", "2/3", "1/3", 0.25], ["Cl", "12i", 0.0238, 0.3839, 0.138]], "relaxed_in": "r²SCAN+rVV10", "before_relaxation": {"source": "a calculated one from the Alexandria database", "space_group": "P-31c", "cell": {"a": 6.928, "c": 13.743}, "sites": [["Mg", "2c", "1/3", "2/3", 0.25], ["In", "2b", 0, 0, 0], ["Pu", "2d", "2/3", "1/3", 0.25], ["Cl", "12i", 0.0214, 0.3806, 0.1438]]}}, "values": {"formation_energy_eV_per_atom": -2.024, "energy_above_hull_meV_per_atom": 64, "cohesive_energy_eV_per_atom": 3.81, "band_gap_eV": 1.08, "gap_is_direct": true, "least_direct_gap_eV": 1.08, "density_g_per_cm3": 3.71, "volume_Å3_per_atom": 29.67, "magnetic_order": "ferromagnetic", "kind_of_order_is_decided_in_this_method": false, "net_moment_μB_per_formula_unit": 5.0, "formation_energy_with_spin_orbit_eV_per_atom": -2.01, "band_gap_with_spin_orbit_eV": 0.93, "dimensions_of_bonding": 3, "is_polar": false, "nearest_neighbours_Å": {"Mg–Cl": 2.51, "Pu–Cl": 2.73, "In–Cl": 3.13}, "neighbours": {"Mg": "6 Cl at 2.51 Å [MgCl₆ octahedron, angles 86 to 96°]", "In": "6 Cl at 3.13 Å [InCl₆ octahedron]", "Pu": "6 Cl at 2.73 Å [PuCl₆ octahedron, angles 78 to 96°]", "Cl": "1 Mg at 2.51 Å, 1 Pu at 2.73 Å and 1 In at 3.13 Å"}, "shortest_distances_of_other_pairs_Å": {"Mg–Pu": 3.97}, "lowest_mixture_of_other_formulas": [{"formula": "In2PuCl5", "space_group": "Pnma", "share_of_atoms": 0.444, "formation_energy_eV_per_atom": -1.768, "structure_is_from": "Alexandria"}, {"formula": "MgCl2", "space_group": "R-3m", "share_of_atoms": 0.333, "formation_energy_eV_per_atom": -2.229, "structure_is_from": "the Materials Project"}, {"formula": "PuCl3", "space_group": "P6_3/m", "share_of_atoms": 0.222, "formation_energy_eV_per_atom": -2.514, "structure_is_from": "the Materials Project"}], "energy_above_that_mixture_meV_per_atom": 64}, "notes_on_the_results": {"notes": ["The lowest orders that were compared lie within 1 meV per magnetic atom of each other, so in this method the crystal would order only below about 10 K, if at all, unless other pairs of spins couple more strongly.", "Through its 6 Cl, Mg shares edges with 3 Pu, and corners with 6 In. Through its 6 Cl, In shares corners with 6 Mg and 6 Pu. Through its 6 Cl, Pu shares edges with 3 Mg, and corners with 6 In.", "The formation energy is relative to hcp Mg, fcc In, distorted δ-Pu (not its usual form, antiferromagnetic in r²SCAN+rVV10, unlike the real metal) and Cl₂ molecules.", "The magnetic order is undecided, since the lowest states are too close to rank with confidence.", "A distortion to a lower symmetry strains the crystal by up to 0.3% and shifts atoms by up to 0.02 Å, which is averaged out in the structure that is given.", "The band gap is direct, at M. Both edges of the gap belong to the majority spin. The valence bands are as high at Γ, to within 0.01 eV. r²SCAN puts the filled 5f levels of plutonium too high and the empty ones too low, so the real gap may be much wider than r²SCAN's, as it was by 1.5 to 2 eV in our tests of three dioxides."]}, "run_times": {"relaxation_and_ground_state": ["The learned potential PET-OMat, first guess at the structure, which DFT may not use (18 atoms): 11 s on 4 vCPUs (AMD EPYC).", "r²SCAN+rVV10 single point, 2 runs (18 atoms, 32 k-points, spin-polarised): 53 s (light settings) and 2.0 min on 4 vCPUs (Intel Xeon).", "r²SCAN+rVV10 single point, 21 runs (spin-polarised): from 30 s (18 atoms, 24 k-points, light settings) to 2.8 min (36 atoms, 48 k-points, light settings) on 16 vCPUs, summing to 25 min.", "r²SCAN+rVV10 relaxation, 4 runs (spin-polarised): from 3.5 min (18 atoms, 196 k-points, 2 steps) to 12 min (36 atoms, 48 k-points, 2 steps) on 16 vCPUs (Intel Xeon), summing to 29 min.", "r²SCAN+rVV10 relaxation (36 atoms, 12 k-points, spin-polarised, 9 steps): 28 min on 32 vCPUs (Intel Xeon).", "r²SCAN+rVV10 relaxation, with its SCF unconverged (36 atoms, 12 k-points, spin-polarised, 3 steps): 11 min on 16 vCPUs (Intel Xeon).", "r²SCAN+rVV10 single point with band energies, 3 runs (18 atoms, spin-polarised): from 65 s (18 k-points, bands at 14 k-points) to 2.8 min (75 k-points, bands at 45 k-points) on 16 vCPUs (Intel Xeon), summing to 5.9 min.", "r²SCAN+rVV10+SOC single point with band energies, 2 runs (18 atoms, 18 k-points): 4.1 min (bands at 14 k-points) and 21 min (with a search for the band edges over many further k-points) on 16 vCPUs (Intel Xeon).", "Together these used 41 vCPU-hours."]}}